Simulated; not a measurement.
{"formula": "ScMnPd6", "space_group": "P4/mmm", "property": "magnetic moments under pressure", "method": {"name": "r²SCAN, from cells of slightly less and more volume with the shape and atoms relaxed, at 0 K", "program": "dft", "known_error": "In our tests of r²SCAN on three strongly magnetic metals, the net moment's fall with pressure was within 12% of the measured one in two of them, but three times too small in YFe₂, and in 29 crystals whose d ln m/d ln V was 1 or more, another meta-GGA found no magnetic order in half, and typically differed by a factor of two in the rest."}, "notes": ["The remaining notes are on the crystal's structure and ground state.", "r²SCAN can give a metal moments that are too large, or that the real one lacks, and can choose the wrong order."], "caution": "The crystal's structure or ground state is in some doubt; see the notes after the results.", "structure": {"cell": {"a": 3.939, "c": 7.883}, "sites": [["Sc", "1a", 0, 0, 0], ["Mn", "1b", 0, 0, 0.5], ["Pd", "1c", 0.5, 0.5, 0], ["Pd", "1d", 0.5, 0.5, 0.5], ["Pd", "4i", 0, 0.5, 0.2539]], "relaxed_in": "r²SCAN", "starting_structure": "a calculated one from the Alexandria database"}, "values": {"log_moment_slope_with_log_volume": 0.23, "hydrostatic_bulk_modulus_GPa": 159}, "ground_state": {"method": "r²SCAN", "program": "dft", "energy_above_hull_meV_per_atom": 10, "magnetic_order": "antiferromagnetic", "kind_of_order_is_decided_in_this_method": false}, "notes_on_the_results": {"notes": ["With 2% less and more volume (steps of 0.02 in ln V), and the shape and atoms relaxed, in the same magnetic order, the pressure changes by +3.34 and −3.02 GPa, which is a bulk modulus of 159 GPa. Each 1% of volume changes a by 0.33% and c by 0.34%.", "The integral of the spin density's size, which is 0.63 μB per atom, changes by −0.48% when squeezed and by +0.45% when stretched, so d ln m/d ln V is 0.23.", "The remaining notes are on the crystal's structure and ground state.", "The magnetic order is undecided, since the lowest states are too close to rank with confidence."]}, "run_times": {"this_property": ["r²SCAN relaxation in a fixed cell, 7 runs (16 atoms, 392 k-points, spin-polarised): from 40 s (1 step) to 59 s (3 steps) on 16 vCPUs (AMD EPYC), summing to 5.9 min."]}}